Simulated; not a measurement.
{"formula": "Ba2YCu3O7", "space_group": "Pmmm", "property": "the optical frequencies, with the atoms that move in each", "method": {"name": "lattice dynamics at Γ, starting from the crystal as relaxed in PBEsol", "program": "our DFT code", "run_in": "PBEsol", "as_run": ["Our DFT code calculated the vibrations at Γ by perturbation theory in PBEsol, for the relaxed crystal."], "in_general": "The harmonic frequencies at the zone centre of the primitive cell are calculated in the ground state's own method and magnetic order, for a metal or an insulator. They leave out the longitudinal shift, anharmonicity and the rest of the zone, so they can't show that a crystal is stable. Against 15 or more crystals' measurements, r²SCAN's and HSE06's highest frequency was typically 2 or 3% off, more if soft. Our DFT code gives the force constants, or VASP the forces on displaced atoms, from which our own scripts take them. The scripts impose the crystal's symmetry and the acoustic sum rule, and find the modes."}, "notes": ["Our DFT code calculated the vibrations at Γ by perturbation theory in PBEsol, for the relaxed crystal."], "values": {"lowest_optical_vibration_at_Γ_in_cm⁻¹": 62, "highest_vibration_at_Γ_without_the_longitudinal_shift_in_cm⁻¹": 578}, "structure": {"cell": {"a": 3.786, "b": 3.859, "c": 11.5}, "sites": [["Ba", "2q", 0, 0, 0.319], ["Y", "1a", 0, 0, 0], ["Cu", "1h", 0.5, 0.5, 0.5], ["Cu", "2t", 0.5, 0.5, 0.1489], ["O", "1d", 0.5, 0, 0.5], ["O", "2r", 0, 0.5, 0.1222], ["O", "2s", 0.5, 0, 0.1232], ["O", "2t", 0.5, 0.5, 0.3385]], "relaxed_in": "PBEsol", "starting_structure": "a measured one from the Crystallography Open Database"}, "notes_on_the_results": {"notes": ["Optical vibrations at Γ in cm⁻¹, each with the element that has the largest share of its kinetic energy: 62 (82% Ba), 76 (33% Y), 76 (84% Ba), 78 (32% Y), 109 (93% O), 117 (42% Cu), 117 (82% Ba), 135 (66% Cu), 136 (67% Cu), 141 (65% Cu), 146 (81% Cu), 152 (54% Cu), 152 (48% Cu), 169 (52% Y), 174 (52% Y), 189 (55% Y), 209 (93% O), 222 (89% O), 224 (91% O), 266 (81% O), 286 (97% O), 320 (78% O), 333 (83% O), 338 (81% O), 343 (100% O), 346 (85% O), 355 (87% O), 372 (90% O), 401 (99% O), 467 (100% O), 489 (88% O), 522 (89% O), 526 (89% O), 543 (74% O), 574 (86% O), 578 (86% O).", "Each element's frequency in cm⁻¹, if one of its atoms moved in every primitive cell, all in step, with the other atoms held, as a root mean square over sites and directions: Ba 101, Y 163, Cu 234 and O 371. That leaves out the forces between an atom and its own copies, the nearest 3.8 Å away, so an atom that moved alone could be far faster. The root mean square of all the frequencies at Γ, with the three acoustic ones as zero, is 301 cm⁻¹."]}, "run_times": {"this_calculation": ["Our DFT code, PBEsol DFPT Γ-point phonons with their ground state (13 atoms, 486 k-points): 12 min on 16 vCPUs (Intel Xeon)."]}}